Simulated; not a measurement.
{"formula": "Pd13In5", "space_group": "C2/m", "property": "relaxed structure and formation energy", "method": {"name": "r²SCAN", "program": "dft", "known_error": "On alloys and other crystals with few anions or none in our tests, it missed measured formation enthalpies by 0.05 eV per atom and volumes by 1.5% on average. Its competing phases and elements may have used any of our builds. Put on one zero, their energies agreed within 0.13 meV per atom in nine of ten, but about one magnetic run in fifty ended in another state."}, "notes": ["A learned potential took the relaxation's first steps, and DFT finished it. No distortion of lower symmetry was looked for, except any that an order of spins or orbitals brings, so the crystal may be unstable against one.", "The hull is built from a list of measured and predicted phases of these elements, in the same method. Most of those were relaxed by a learned potential and then loosely by DFT, which in a few left the potential's cell as it was.", "In our tests the cohesive energies of 22 transition metals missed by 0.4 eV per atom on average, and a compound carries its elements' errors in proportion.", "The states at the Fermi level are averaged over about 0.1 eV.", "A label such as Pd1 counts that element's sites, in the structure's order.", "The formation energy is relative to fcc Pd (ferromagnetic in r²SCAN, unlike the real metal; the moments lower that metal by about 10 meV per Pd atom) and tetragonal In.", "Our list of phases has no other structure of this formula, so none was compared."], "structure": {"cell": {"a": 25.55, "b": 4.131, "c": 5.634, "beta": 101.38}, "sites": [["Pd", "2a", 0, 0, 0], ["Pd", "4i", 0.1124, 0, 0.5911], ["Pd", "4i", 0.2178, 0, 0.1045], ["Pd", "4i", 0.224, 0, 0.6041], ["Pd", "4i", 0.3344, 0, 0.6784], ["Pd", "4i", 0.44, 0, 0.1907], ["Pd", "4i", 0.4468, 0, 0.6946], ["In", "2c", 0, 0, 0.5], ["In", "4i", 0.1071, 0, 0.0992], ["In", "4i", 0.3266, 0, 0.1864]], "relaxed_in": "r²SCAN", "before_relaxation": {"source": "a guess, made by putting other elements into another crystal's structure, and relaxing or resizing it with learned potentials", "space_group": "C2/m", "cell": {"a": 25.58, "b": 4.159, "c": 5.616, "beta": 102.02}, "sites": [["Pd", "2a", 0, 0, 0], ["Pd", "4i", 0.1122, 0, 0.5918], ["Pd", "4i", 0.2178, 0, 0.1038], ["Pd", "4i", 0.224, 0, 0.6049], ["Pd", "4i", 0.3342, 0, 0.6783], ["Pd", "4i", 0.44, 0, 0.191], ["Pd", "4i", 0.4463, 0, 0.6938], ["In", "2c", 0, 0, 0.5], ["In", "4i", 0.1075, 0, 0.0999], ["In", "4i", 0.3271, 0, 0.1855]]}}, "values": {"formation_energy_eV_per_atom": -0.505, "energy_above_hull_meV_per_atom": 19, "cohesive_energy_eV_per_atom": 4.13, "band_gap_eV": 0.0, "states_at_fermi_level_per_eV_per_atom": 0.26, "unenhanced_sommerfeld_coefficient_mJ_per_K2_per_mol_of_atoms": 0.6, "density_g_per_cm3": 11.15, "volume_Å3_per_atom": 16.19, "magnetic_order": "none", "dimensions_of_bonding": 3, "is_polar": false, "nearest_neighbours_Å": {"Pd–In": 2.68, "Pd–Pd": 2.77}, "neighbours": {"Pd1, Pd3 and Pd5": "4 In at 2.68 to 2.91 Å and 8 Pd at 2.77 to 3.04 Å [cuboctahedron]", "Pd2": "5 In at 2.74 to 2.89 Å and 7 Pd at 2.84 to 3.04 Å [cuboctahedron]", "Pd4": "10 Pd at 2.77 to 2.87 Å and 2 In at 2.82 Å [cuboctahedron]", "Pd6": "5 In (2 at 2.76, 1 at 2.89 and 2 at 2.93 Å) and 7 Pd at 2.81 to 2.90 Å [cuboctahedron]", "Pd7": "8 Pd at 2.81 to 2.86 Å and 4 In (2 at 2.81 and 2 at 2.85 Å) [cuboctahedron]", "In1": "12 Pd (4 at 2.81, 4 at 2.82 and 4 at 2.93 Å) [cuboctahedron]", "In2 and In3": "10 Pd at 2.68 to 2.91 Å and 2 In at 3.29 Å"}, "lowest_mixture_of_other_formulas": [{"formula": "Pd3In", "space_group": "I4/mmm", "share_of_atoms": 0.667, "formation_energy_eV_per_atom": -0.503, "structure_is_from": "the Materials Project"}, {"formula": "Pd2In", "space_group": "Pnma", "share_of_atoms": 0.333, "formation_energy_eV_per_atom": -0.566, "structure_is_from": "the Materials Project"}], "energy_above_that_mixture_meV_per_atom": 19}, "notes_on_the_results": {"notes": ["The relaxed crystal is itself among the listed phases, one built by analogy with a form of Pd₁₃Ga₅.", "No lower state came from starting with parallel or opposed spins."]}, "run_times": {"relaxation_and_ground_state": ["The learned potential PET-MAD, first guess at the structure, which DFT may not use (18 atoms): 12 s on 4 vCPUs (AMD EPYC).", "r²SCAN single point (18 atoms, 40 k-points, spin-polarised): 47 s on 4 vCPUs (Intel Xeon).", "r²SCAN single point, 12 runs: from 5 s (18 atoms, 160 k-points, light settings) to 85 s (36 atoms, 80 k-points, spin-polarised, light settings) on 16 vCPUs, summing to 5.7 min.", "r²SCAN relaxation (18 atoms, 150 k-points, 4 steps): 32 s on 16 vCPUs (Intel Xeon).", "r²SCAN single point with band energies (18 atoms, 160 k-points, bands at 214 k-points): 82 s on 16 vCPUs (Intel Xeon).", "Together these used 2.1 vCPU-hours."]}}